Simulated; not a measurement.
{"formula": "ScFePH", "space_group": "P4/nmm", "property": "plasma frequency and Fermi velocity", "method": {"name": "r²SCAN", "program": "The DFT code and BoltzTraP2 26.3.1", "known_error": "In our tests on 28 metals, its plasma frequencies missed the measured ones by 13% in the median and were mostly too high, most of all in the magnets Fe and FeSn, at 1.7 and 2.6 times the measured."}, "notes": ["BoltzTraP2 interpolated the bands from 693 irreducible k-points. The sums over the Fermi surface are at 300 K, without spin–orbit coupling. The plasma frequency is Drude's, unscreened. All electrons are taken to have one mean free path λ, which isn't calculated. Correlations that make electrons heavier are left out.", "These are the figures of the magnetic order that is given, and can change much with that order.", "The remaining notes are on the crystal's structure and ground state.", "In square sheets of Fe in tetrahedra, r²SCAN gives moments that are too large, and often a gap. Real crystals with such sheets are mostly metals, with smaller moments or, as in FeSe and LiFeAs, no magnetic order.", "r²SCAN can give a metal moments that are too large, or that the real one lacks, and can choose the wrong order."], "caution": "The crystal's structure or ground state is in some doubt; see the notes after the results.", "values": {"plasma_frequency_eV": 1.78, "rms_fermi_velocity_1e5_m_per_s": 2.93, "resistivity_times_mean_free_path_1e-16_ohm_m2": 48.8, "lowest_plasma_frequency_eV": 1.66, "highest_plasma_frequency_eV": 1.83, "resistivity_times_mean_free_path_along_best_axis_1e-16_ohm_m2": 45.5, "resistivity_times_mean_free_path_along_worst_axis_1e-16_ohm_m2": 57.2}, "structure": {"origin_choice": 2, "cell": {"a": 3.541, "c": 7.696}, "sites": [["Sc", "2c", 0.25, 0.25, 0.3407], ["Fe", "2a", 0.75, 0.25, 0], ["P", "2c", 0.25, 0.25, 0.7944], ["H", "2b", 0.75, 0.25, 0.5]], "relaxed_in": "r²SCAN", "starting_structure": "a calculated one from the Alexandria database"}, "ground_state": {"method": "r²SCAN", "program": "dft", "energy_above_hull_meV_per_atom": 0, "magnetic_order": "antiferromagnetic", "kind_of_order_is_decided_in_this_method": false}, "notes_on_the_results": {"notes": ["The plasma frequency is 1.83 eV in the ab plane and 1.66 along c, with a root mean square of 1.78. On their own k-mesh, these sums have 0.17 states per eV and atom at the Fermi level.", "The resistivity times λ is 45.5 × 10⁻¹⁶ Ω m² in the ab plane and 57.2 along c, with a harmonic mean of 48.8.", "The remaining notes are on the crystal's structure and ground state.", "The magnetic order is undecided, since the lowest states are too close to rank with confidence."]}, "run_times": {"this_property": ["r²SCAN single point with band energies, 8 runs (16 atoms, 484 k-points, spin-polarised): from 15 s (bands at 112 k-points) to 45 s (bands at 347 k-points) on 16 vCPUs (Intel Xeon), summing to 4.2 min.", "BoltzTraP2, band interpolation and Boltzmann transport, 4 runs (16 atoms, 14 bands): from 2 s (56 irreducible k-points) to 5 s (693 irreducible k-points) on 4 vCPUs (AMD EPYC), summing to 12 s.", "Together these used 69 vCPU-minutes."]}}